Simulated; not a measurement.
{"formula": "BeSiN2", "space_group": "Pna2_1", "property": "relaxed structure and ground state", "method": {"name": "revPBE", "program": "dft", "in_general": "The crystal is relaxed with density functional theory in a plane-wave PAW code, using revPBE, a GGA functional, with spin. DFT starts from a learned potential's guess (PET-MAD or PET-OMat) where that lies near the starting structure, and from the starting structure too where the guess goes far. A few collinear magnetic orders are tried wherever a moment survives, and the relaxation keeps the starting symmetry unless such an order lowers it. All this is at 0 K, for perfectly ordered crystals, without zero-point energy, spin–orbit coupling, a Hubbard U or long-range dispersion forces."}, "values": {"volume_Å3_per_atom": 8.6, "density_g_per_cm3": 3.14, "formation_energy_eV_per_atom": -1.054, "band_gap_eV": 5.21, "least_direct_gap_eV": 5.36, "magnetic_order": "none"}, "structure": {"cell": {"a": 5.023, "b": 5.803, "c": 4.723}, "sites": [["Be", "4a", 0.0832, 0.1252, 0], ["Si", "4a", 0.0849, 0.6251, -0.0004], ["N", "4a", 0.0846, 0.1277, 0.3791], ["N", "4a", 0.0792, 0.6225, 0.3744]], "relaxed_in": "revPBE", "starting_structure": "a measured one from the Crystallography Open Database", "before_relaxation": {"space_group": "Pna2_1", "cell": {"a": 4.977, "b": 5.747, "c": 4.674}, "sites": [["Be", "4a", 0.083, 0.125, 0], ["Si", "4a", 0.083, 0.625, 0], ["N", "4a", 0.083, 0.125, 0.376], ["N", "4a", 0.083, 0.625, 0.376]]}}, "measured": ["Measured at an unlisted temperature: a = 4.977 Å, b = 5.747 Å and c = 4.674 Å (Eckerlin, Zeitschrift für anorganische und allgemeine Chemie 353, 225, 1967; COD 1535904). The relaxed volume is 3.0% larger. In the measured cell, the relaxed fractional coordinates put every atom within 0.03 Å of its measured place."], "notes_on_the_results": {"notes": ["Relaxed BeSiN₂: space group Pna2_1, 16 atoms in the primitive cell, 8.60 Å³ per atom, 3.14 g/cm³", "Neighbours: Be has 4 N (1 at 1.78, 2 at 1.79 and 1 at 1.80 Å) [BeN₄ tetrahedron]. Si has 4 N (3 at 1.76 and 1 at 1.77 Å) [SiN₄ tetrahedron]. N1 has 2 Si at 1.76 Å and 2 Be at 1.79 Å. N2 has 2 Si at 1.76 and 1.77 Å and 2 Be at 1.78 and 1.80 Å. The shortest Be–Si distance is 2.89 Å, Be–Be 2.90 Å and Si–Si 2.90 Å.", "Formation energy: −1.054 eV per atom, from hcp Be (space group P6_3/mmc), Si (space group Fd-3m) and N₂ molecules.", "Magnetism: no moments survive from a start with parallel spins.", "Band gap (revPBE): 5.21 eV, indirect, from Γ to a point near k = (0, 0.35, 0). The least direct gap is 5.36 eV, at a point near k = (0, 0.28, 0). Here k is in the reciprocal axes of the conventional cell."]}, "run_times": {"this_calculation": ["revPBE single point, 2 runs (16 atoms): 13 s (72 k-points, spin-polarised) and 21 s (256 k-points) on 4 vCPUs (AMD EPYC).", "revPBE relaxation (16 atoms, 72 k-points, 6 steps): 17 s on 4 vCPUs (AMD EPYC).", "revPBE single point with band energies, 3 runs (16 atoms, 72 k-points): from 7 s (bands at 24 k-points) to 14 s (bands at 96 k-points) on 4 vCPUs (AMD EPYC), summing to 30 s.", "Together these used 5.4 vCPU-minutes."]}}